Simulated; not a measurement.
{"formula": "K2PdBr4", "space_group": "P4/mmm", "property": "orbital make-up of the electronic states", "method": {"name": "r²SCAN+rVV10, with Löwdin's projections of the states", "program": "our DFT code", "known_error": "In our tests on 61 crystals, our DFT code and VASP agreed within 0.05 eV on a centre and 1 point on a share nine times in ten, but another choice of orbitals often changes a share by 10 to 60% of itself, and typically moves a centre by 0.1 eV, or by 0.3 for an early metal's d and 0.7 for a metal's p."}, "notes": ["Our DFT code projects the states on free atoms' orbitals, made orthogonal by Löwdin's method, and our own script averages over energy, so counts and shares are approximate.", "A shell's centre is the mean energy of the middle 80% of its filled states, over all its element's atoms, and its marks are the means around their 10% and 90% points. Its count includes its share of the bonds, so a formally empty shell has one too.", "Energies are from the valence-band top, and states are counted down to −12 eV, or −17 for K 3p and Br 4p. A shell may have gaps between its marks, so its centre is a mean and needn't be a level. Weight in a distant band can pull a mark far out, and the centre too.", "The shares of the highest filled and the lowest empty state are means over any states that are degenerate with them. Those within 0.3 eV can differ, since a flatter band nearby can outweigh that state.", "The rest of the states lies in shells that aren't named, such as most elements' outer s, or in no orbital, as between the atoms. Most metals' empty p shells aren't projected on, so their neighbours' counts and shares take in part of that weight.", "These states are calculated without spin–orbit coupling, which would split Br 4p.", "The remaining notes are on the crystal's structure and ground state.", "In our tests on compounds of Rh, Ir, Pd, Pt or Au with oxygen or a halogen, the gap in r²SCAN+rVV10 was typically 30 to 50% narrower than HSE06's, which may itself be too wide."], "values": {"filled_shells": {"K 3p": {"electrons_per_atom": 6.0, "centre_eV": -12.37, "lower_mark_eV": -12.4, "upper_mark_eV": -12.3}, "Pd 4d": {"electrons_per_atom": 8.9, "centre_eV": -1.5, "lower_mark_eV": -3.8, "upper_mark_eV": -0.2}, "Br 4p": {"electrons_per_atom": 5.5, "centre_eV": -1.94, "lower_mark_eV": -3.7, "upper_mark_eV": -0.5}}, "shares_within_0.3_eV_of_the_valence_band_top_percent": {"Pd 4d": 59, "Br 4p": 38, "the rest": 3}, "shares_within_0.3_eV_of_the_conduction_band_bottom_percent": {"Br 4p": 50, "Pd 4d": 44, "the rest": 6}, "shares_of_the_highest_filled_state_percent": {"Br 4p": 52, "Pd 4d": 47, "the rest": 1}, "shares_of_the_lowest_empty_state_percent": {"Br 4p": 47, "Pd 4d": 46, "the rest": 7}}, "structure": {"cell": {"a": 7.362, "c": 4.205}, "sites": [["K", "2e", 0, 0.5, 0.5], ["Pd", "1a", 0, 0, 0], ["Br", "4j", 0.2358, 0.2358, 0]], "relaxed_in": "r²SCAN+rVV10", "starting_structure": "a measured one from the Crystallography Open Database"}, "ground_state": {"method": "r²SCAN+rVV10", "program": "our DFT code", "energy_above_hull_meV_per_atom": 0, "magnetic_order": "none"}, "notes_on_the_results": {"notes": ["The highest energy at which K 3p holds most of the states is −12.26 eV, and the next band begins 8.00 eV above that."]}, "run_times": {"this_property": ["Our DFT code, r²SCAN+rVV10 single point with density of states (7 atoms, 96 k-points, 832-point k-mesh for the density of states): 9 s on 16 vCPUs (AMD EPYC)."]}}